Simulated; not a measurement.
{"formula": "Sc3TaIr4", "space_group": "I4/mmm", "property": "Bader charges", "method": {"name": "r²SCAN, with Bader's analysis of the density", "program": "our DFT code", "known_error": "In our tests on over 100 crystals, our DFT code's and VASP's mean charges of an element differed by 0.01 e in the median, and by about 0.3 e at most, in perchlorates, where our DFT code's match a calculation with all the electrons."}, "notes": ["A Bader charge is not an oxidation state: in a salt it's usually smaller, and in an alloy it also counts how the atoms share the space.", "Our own script averages the atoms' charges, and gives any maximum of the density on a bond between two like atoms of a non-metal or metalloid to those atoms.", "Electrons between the atoms, as in an electride, count as an atom's unless the density has a maximum there.", "The values leave out spin–orbit coupling."], "structure": {"cell": {"a": 4.63, "c": 12.358}, "sites": [["Sc", "2a", 0, 0, 0], ["Sc", "4e", 0, 0, 0.2488], ["Ta", "2b", 0, 0, 0.5], ["Ir", "8g", 0, 0.5, 0.1212]], "relaxed_in": "r²SCAN", "starting_structure": "a calculated one from the Alexandria database"}, "values": {"mean_charges_e": {"Sc": 1.63, "Ta": 1.55, "Ir": -1.61}, "mean_basin_volumes_Å3": {"Sc": 9.4, "Ta": 13.0, "Ir": 22.8}}, "ground_state": {"method": "r²SCAN", "program": "our DFT code", "energy_above_hull_meV_per_atom": 73, "magnetic_order": "none"}, "run_times": {"this_property": ["Our DFT code, r²SCAN single point with Bader charges (8 atoms, 800 k-points): 22 s on 4 vCPUs (AMD EPYC)."]}}